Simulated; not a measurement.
{"formula": "Ca2TeO5", "space_group": "C2/c", "property": "Seebeck coefficient against doping and temperature", "of": {"carriers": "holes"}, "method": {"name": "Boltzmann equation at a constant relaxation time, on HSE06's bands with spin–orbit coupling, as our own script fitted them to its levels and r²SCAN's", "program": "The DFT code and BoltzTraP2 26.3.1", "known_error": "In our only tests with gaps over 1 eV in r²SCAN, on three oxides and TiCoSb, whose gaps reach 2.2 eV, it fell short of all 14 measured coefficients, typically by a third."}, "notes": ["BoltzTraP2 interpolated the bands from 212 k-points that symmetry leaves distinct, and misses further points near the edges by about 1 meV.", "Each mass is that of one parabolic band with as many holes and the same conductivity or Seebeck coefficient.", "The values without an axis are for grains of all orientations side by side. In so low a symmetry the axes are the conductivity's principal ones, which are found anew at each doping and temperature.", "While one sign of carrier conducts, the coefficient depends on how the relaxation time changes with energy, and not on its length. The second set of values has scattering in proportion to the density of states, which in doped crystals missed measurements by more, nearly always falling short, and sometimes had the wrong sign.", "Doping only moves the Fermi level in the static crystal's bands, which is crude at 10²¹ per cm³. Phonon drag and polarons are left out, and whether the crystal can be so doped or so heated isn't calculated.", "The remaining notes are on the crystal's structure and ground state.", "The gap in r²SCAN is typically 20 to 30% too narrow, by our tests."], "caution": "Some of these results are doubtful; see the notes after them.", "structure": {"cell": {"a": 11.067, "b": 5.427, "c": 7.504, "beta": 109.69}, "sites": [["Ca", "8f", 0.173, 0.4729, 0.3352], ["Te", "4a", 0, 0, 0], ["O", "4e", 0, 0.1249, 0.25], ["O", "8f", 0.1311, 0.2331, 0.0279], ["O", "8f", 0.1338, 0.2392, 0.6007]], "relaxed_in": "r²SCAN", "starting_structure": "a calculated one from the Alexandria database"}, "values": {"net_doping_per_cm3": [1e+18, 1e+19, 1e+20, 1e+21], "seebeck_coefficient_microvolt_per_K": {"300 K": [601, 403, 213, 75], "600 K": [700, 502, 307, 138], "900 K": [757, 559, 362, 177]}, "seebeck_coefficient_with_scattering_by_density_of_states_microvolt_per_K": {"300 K": [542, 346, 160, 28], "600 K": [633, 435, 241, 75], "900 K": [690, 492, 296, 118]}, "seebeck_coefficient_by_axis_microvolt_per_K": {"best conducting": {"300 K": [607, 409, 220, 84], "600 K": [715, 517, 322, 154], "900 K": [774, 576, 379, 193]}, "second": {"300 K": [591, 393, 202, 55], "600 K": [672, 474, 278, 98], "900 K": [716, 517, 320, 129]}, "third": {"300 K": [595, 398, 207, 63], "600 K": [680, 482, 286, 107], "900 K": [727, 529, 332, 143]}}, "conductivity_over_relaxation_time_1e18_per_ohm_m_s": {"300 K": [0.016, 0.16, 1.6, 13], "600 K": [0.014, 0.14, 1.4, 12], "900 K": [0.012, 0.12, 1.2, 11]}, "conductivity_over_relaxation_time_by_axis_1e18_per_ohm_m_s": {"best conducting": {"300 K": [0.028, 0.28, 2.8, 26], "600 K": [0.027, 0.27, 2.7, 25], "900 K": [0.025, 0.25, 2.5, 24]}, "second": {"300 K": [0.016, 0.16, 1.6, 11], "600 K": [0.012, 0.12, 1.2, 8.7], "900 K": [0.0089, 0.088, 0.86, 6.7]}, "third": {"300 K": [0.0032, 0.032, 0.31, 2.3], "600 K": [0.0025, 0.025, 0.25, 1.9], "900 K": [0.0019, 0.019, 0.19, 1.5]}}, "fermi_level_below_the_valence_band_top_eV": {"300 K": [-0.12, -0.06, 0.01, 0.14], "600 K": [-0.29, -0.17, -0.05, 0.11], "900 K": [-0.5, -0.32, -0.13, 0.07]}, "conductivity_mass_in_electron_masses": {"300 K": [1.8, 1.8, 1.8, 2.2], "600 K": [2.0, 2.0, 2.1, 2.4], "900 K": [2.4, 2.4, 2.4, 2.6]}, "seebeck_mass_in_electron_masses": {"300 K": [2.3, 2.3, 2.3, 2.6], "600 K": [2.5, 2.5, 2.5, 2.7], "900 K": [2.6, 2.6, 2.6, 2.6]}, "highest_power_factor_over_relaxation_time_1e10_W_per_m_K2_s": {"300 K": 8.1, "600 K": 23, "900 K": 33}, "doping_at_that_power_factor_per_cm3": {"300 K": 3e+20, "600 K": 1e+21, "900 K": 1e+21}, "seebeck_coefficient_at_that_power_factor_microvolt_per_K": {"300 K": 138, "600 K": 138, "900 K": 177}, "gap_of_these_bands_eV": 4.24}, "ground_state": {"method": "r²SCAN", "program": "dft", "energy_above_hull_meV_per_atom": 8, "magnetic_order": "none"}, "notes_on_the_results": {"notes": ["The bands are r²SCAN's, corrected by a fit to HSE06's own levels at 38 k-points. Near the edges the fit misses a point that is left out of it by about 2 meV, on average.", "The bands have a gap of 4.24 eV, against a gap of 3.13 eV in r²SCAN with spin–orbit coupling.", "Within 0.3 eV of their top, the valence bands have maxima at the zone-boundary point k = (1, 0, 0) (one valley). Here k is in the reciprocal axes of the conventional cell. Valleys with a barrier of under 15 meV between them count as one.", "The highest power factor is sought among the dopings of 10¹⁷ to 10²¹ per cm³ that give the coefficient the carriers' own sign, and leave the Fermi level within 0.5 eV of the gap. At 600 and 900 K it is still rising at one of those limits.", "The remaining notes are on the crystal's structure and ground state.", "Another structure of this formula, one built by analogy with a form of Ca₂UO₅, in space group P2_1/c, lies 6 meV per atom below the crystal."]}, "run_times": {"this_property": ["r²SCAN+SOC single point with band energies, 5 runs (16 atoms, 50 k-points): from 9 s (bands at 8 k-points) to 48 s (bands at 29 k-points) on 16 vCPUs, summing to 2.6 min.", "Gaussian-process model of a hybrid's correction to the bands, 3 runs: 1 to 3 s each on 4 vCPUs, summing to 6 s.", "HSE06+SOC single point with band energies, 2 runs (16 atoms, 18 k-points, light settings): 52 s (bands at 12 k-points) and 3.6 min (bands at 18 k-points) on 16 vCPUs.", "BoltzTraP2, band interpolation and Boltzmann transport (16 atoms, 10 bands, 212 irreducible k-points): 5 s on 4 vCPUs (Intel Xeon).", "BoltzTraP2, band interpolation and search for valleys (16 atoms, 10 bands, 212 irreducible k-points): 3 s on 4 vCPUs (Intel Xeon).", "Together these used 1.9 vCPU-hours."]}}